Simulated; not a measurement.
{"formula": "Sc2CoNi", "space_group": "Fm-3m", "property": "magnetic ordering temperature, exchange couplings and magnons", "method": {"name": "r²SCAN linear response, with a classical Monte Carlo", "program": "The DFT code and UppASD 6.0.2"}, "notes": ["The spins are turned slightly, with all the electrons free to relax, and the energy is mapped on E = −Σ J e·e over pairs of unit vectors, so a positive J favours parallel spins.", "The Curie–Weiss temperature is much rougher than an ordering temperature, and can have the wrong sign where couplings compete.", "A coupling's neighbours are the number of such pairs that an atom of its first site has, on average.", "The remaining notes are on the crystal's structure and ground state.", "r²SCAN puts the magnetic metals Cr, Fe and Co too low in energy beside many of their compounds, so one that has been made can seem unstable, most of all where that element is among its competing phases.", "r²SCAN can give a metal moments that are too large, or that the real one lacks, and can choose the wrong order."], "caution": "Some of these results are doubtful; see the notes after them.", "values": {"curie_temperature_K": 546, "mean_field_temperature_K": 638, "curie_weiss_temperature_K": 638, "model_keeps_the_order": true, "magnon_bandwidth_meV": 543, "spin_wave_stiffness_meV_Å2": 1750, "exchange_stiffness_pJ_per_m": 12, "mean_spins_with_what_they_induce_μB": {"Co": 1.05}, "chief_couplings": [{"pair": "Co–Co", "distance_Å": 4.47, "neighbours": 12, "J_meV": 3.6}, {"pair": "Co–Co", "distance_Å": 6.32, "neighbours": 6, "J_meV": 19.8}, {"pair": "Co–Co", "distance_Å": 7.73, "neighbours": 24, "J_meV": 0.28}, {"pair": "Co–Co", "distance_Å": 8.93, "neighbours": 12, "J_meV": -0.32}, {"pair": "Co–Co", "distance_Å": 13.4, "neighbours": 24, "J_meV": 0.37}, {"pair": "Co–Co", "distance_Å": 13.4, "neighbours": 12, "J_meV": 0.0}]}, "structure": {"cell": {"a": 6.315}, "sites": [["Sc", "8c", 0.25, 0.25, 0.25], ["Co", "4a", 0, 0, 0], ["Ni", "4b", 0.5, 0.5, 0.5]], "relaxed_in": "r²SCAN", "starting_structure": "a calculated one from the Materials Project"}, "ground_state": {"method": "r²SCAN", "program": "dft", "energy_above_hull_meV_per_atom": 11, "magnetic_order": "ferromagnetic"}, "notes_on_the_results": {"notes": ["In this calculation it is a metal. The moments on Sc (0.33 μB) and Ni (0.45 μB) count as induced, and not as spins. Induced moments are by Hirshfeld's partitioning.", "All of one atom's couplings add up to: Co +165 meV. The model fades them out between 12 and 24 Å, and each sum is of the faded ones, though the chief couplings are given whole.", "In the model this order is stable against every small turn, so no spiral, canting or other order lies lower.", "Moments this small change their size as they turn, which the model leaves out, so the temperatures may be wrong by a factor of two or more.", "The magnons are from linear spin-wave theory without anisotropy. The higher magnons would be broadened by the electrons' spin flips. The model holds these small moments at a fixed size, so its magnons may be far off.", "The response is on a k-mesh of 1,331 points, with a smearing of 0.1 eV.", "A metal's distant couplings converge slowly. In our test on 142 metals of up to 16 atoms, by the force theorem, a k-mesh 1.5 times as fine, with the couplings faded out by 36 Å, changed the mean-field temperature by a median 1%. It changed those stiffnesses and magnon speeds that we would give as values by a median 3%, and one in ten by over 14%, and it reversed the order's stability against small turns in 9 of the metals.", "The remaining notes are on the crystal's structure and ground state.", "The crystal lies 11 meV per atom above another structure of this formula, one from Alexandria in space group P4/mmm."]}, "run_times": {"this_property": ["r²SCAN single point (4 atoms, 6×6×6 k-mesh, spin-polarised, light settings): 5 s on 4 vCPUs (AMD EPYC).", "r²SCAN single point with exchange couplings (4 atoms, 11×11×11 k-mesh, spin-polarised): 4.5 min on 4 vCPUs (Intel Xeon).", "UppASD, classical Heisenberg Monte Carlo temperature scan with the model's ground state and spin waves (1 spin and 467 couplings per cell, supercells of some thousands of spins): 7.4 min on 2 vCPUs (AMD EPYC).", "Together these used 33 vCPU-minutes."]}}